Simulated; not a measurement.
{"formula": "Ba2SmMoO6", "space_group": "P-1", "property": "lattice thermal conductivity", "of": {"temperature_K": 600}, "method": {"name": "the phonons' Boltzmann equation with three-phonon, four-phonon and isotope scattering but none by spins, and wave-like tunnelling between branches, on forces from r²SCAN+U", "program": "Our DFT code, phono3py 4.13 and FourPhonon 1.3, with our own scripts for the force constants", "known_error": "Our test against measurement left out runs that failed such a check."}, "notes": ["The crystal is taken as perfectly ordered, and any mixing of its elements on one kind of site, as in a solid solution, would usually lower the conductivity, and greatly if their masses differ widely.", "The forces are those of the antiferromagnetic state that was calculated, at 0 K. Heat that the spins carry is left out, and so is their scattering of phonons. That scattering would lower the lattice's part, above all where the spins are disordered. In our test at 300 K, MnF₂, MnO and MnTe, and NiO and Fe₂O₃ with a U, came out at 0.7 to 1.4 times their measured conductivities, but Cr₂O₃ at 3.4 times.", "An element's sites are numbered in the order in which the structure lists them.", "Wavevectors q are in the reciprocal axes of the conventional cell.", "Our tests of these vibrations against measurement had no crystal with a partly filled 4f shell in the core.", "The remaining notes are on the crystal's structure and ground state.", "Sm is calculated as trivalent, with its 4f electrons held in the core, so their moment and levels are left out. Its PAW file is pslibrary's, regenerated with an added f projector that was set by agreement with VASP.", "Sm's empty 4f level may really lie below the conduction band, and narrow the gap.", "The gap in r²SCAN+U may be too narrow, but a U on Mo or W can also open a gap in a crystal that is really a metal.", "r²SCAN+U can choose the wrong magnetic order, or give one to a crystal that really has none.", "A U can give moments to a compound with one d electron that really has none, as it does the metal SrVO₃, and VO₂, whose ions really pair.", "With a U, an order of the d orbitals can distort a crystal far more than it really does."], "caution": "Some of these results are doubtful; see the notes after them.", "values": {"conductivity_W_per_m_K": null}, "structure": {"cell": {"a": 5.965, "b": 5.98, "c": 6.001, "alpha": 119.13, "beta": 119.23, "gamma": 91.11}, "sites": [["Ba", "2i", 0.2486, 0.7458, 0.4959], ["Sm", "1a", 0, 0, 0], ["Mo", "1e", 0.5, 0.5, 0], ["O", "2i", 0.2303, 0.698, 0.0009], ["O", "2i", 0.2744, 0.278, 0.5314], ["O", "2i", 0.3008, 0.2298, 0.9818]], "relaxed_in": "r²SCAN+U (U = 2.7 eV on Mo)", "starting_structure": "a calculated one from the Materials Project"}, "ground_state": {"method": "r²SCAN+U", "program": "our DFT code", "energy_above_hull_meV_per_atom": 0, "magnetic_order_without_4f_moments": "antiferromagnetic"}, "notes_on_the_results": {"notes": ["Those differ slightly, which adds to the error of any difference between the runs, and can by itself fail a check.", "The conductivity isn't settled, since the fitted force constants miss the cubic forces by 33.9%, where the limit is 25%. That is a failure of the fit, which in a magnet or a metal can come of the electrons changing their state as the atoms move.", "Its phonons' widths are on average 13.8% of their frequencies, where we trust this perturbation theory only up to 8%. The solution itself came to 1.22 W/(m K), as a mean over directions. That and the figures below may be far off, and count as no values. In our tests, crystals that were too anharmonic mostly came out at 0.4 to 0.9 times their measured conductivities, but CuI at 4 times. The force constants were fitted to the forces in 68 randomly displaced supercells, with Born charges found by perturbation theory in our DFT code with PBEsol+U, on the crystal as relaxed in that, with a U of 4.38 eV on Mo.", "By direction, the solution came to 1.23 W/(m K) along a, 1.25 along b and 1.26 along c, and its principal values are 1.15, 1.18 and 1.33. The lowest lies 31° from the normal to b and c.", "The heat capacity is 2.57 MJ/(m³ K). In displacements as large as classical thermal motion's, the cubic forces are 25% of the harmonic ones. The strongest bonds set that figure, which says little of a loosely held atom. Over all the modes, most of which carry little heat, the phonons' widths are on average 13.8% of their frequencies. Four-phonon collisions make 28% of the scattering of those that carry the heat.", "Half of the heat is carried by phonons below 115 cm⁻¹, and nine tenths below 367, in a spectrum that reaches 787. Half is carried by free paths of over 0.83 nm, in modes that hold 6.9% of the heat capacity. Half is carried by phonons that are faster than 2.2 km/s, and half by those that live longer than 0.47 ps. These medians follow whichever modes still carry the heat, so more scattering can raise them.", "By frequency, in steps of 50 cm⁻¹ from zero, the shares of the heat are 26, 19, 24, 10, 4, 1, 4, 3, 2 and 1%, with 5% above 500. By branch, counted from the lowest at each wavevector, the first 6 carry 12, 18, 10, 2, 1 and 2%, and the other 24 together 55%.", "These are the 8 modes with the largest shares of the heat on this mesh of 1,089 wavevectors, each with its number of equivalent wavevectors, its frequency, speed and lifetime, and their joint share: branch 3 at q = (1/11, 0, 0), ×2, 32 cm⁻¹, 5.2 km/s, 3.8 ps, 1.6%; branch 2 at q = (1/11, −1/11, 0), ×2, 21 cm⁻¹, 3.1 km/s, 8.8 ps, 1.3%; branch 3 at q = (1/11, 0, −1/9), ×2, 39 cm⁻¹, 5.4 km/s, 2.5 ps, 1.3%; branch 3 at q = (0, 1/11, −1/9), ×2, 41 cm⁻¹, 5.4 km/s, 2.3 ps, 1.1%; branch 2 at q = (0, 1/11, 0), ×2, 19 cm⁻¹, 3.7 km/s, 5.2 ps, 1.1%; branch 2 at q = (1/11, 0, −1/9), ×2, 26 cm⁻¹, 3.7 km/s, 3.6 ps, 0.8%; branch 2 at q = (1/11, 1/11, −1/9), ×2, 20 cm⁻¹, 2.7 km/s, 6.4 ps, 0.8%; branch 1 at q = (1/11, 1/11, −1/9), ×2, 19 cm⁻¹, 2.9 km/s, 5.5 ps, 0.8%. The modes nearest Γ also stand for the longer waves that the mesh misses, so their shares, and those of the lowest frequencies, depend on the mesh. The four-phonon rates are sampled at random, so the lifetime and share of a mode that is scattered mostly that way can be far off.", "It would be 21% higher without four-phonon scattering, the same with one isotope of each element, and 1% lower by relaxation times, which treat every collision as resisting the flow. Tunnelling between modes gives 54% of it, or 0.66 W/(m K), which is left out of the shares of the heat above. Our own correction for the longest sound waves, which phono3py's mesh samples poorly, gives 3% of the conductivity. In grains of 100 nm, whose walls scatter every phonon, it is 1.20 W/(m K), or 98% as much. That includes 0.66 W/(m K) of tunnelling, which was calculated again with the walls' scattering added to the modes' widths. Of the heat in those grains, tunnelling aside, half is carried below 118 cm⁻¹ and nine tenths below 372, and the lowest three branches carry 38%. Tunnelling isn't calculated again for the mean values without four-phonon scattering and with one isotope of each element, but is held at 0.66 W/(m K).", "By the fitted force constants, the lowest optical mode at Γ is 50 cm⁻¹, with 94% of its kinetic energy on O (46% on O2 and 44% on O3); and the lowest mode of the waves that double the cell, at q = (0, 1/2, 0), is 47 cm⁻¹, with 52% of its kinetic energy on Ba, 28% on O (17% on O3) and 20% on Sm. A mode can be low because its atoms are heavy, so these shares needn't show which atom is held most loosely.", "At 600 K its phonons are strongly damped. Heat then also shifts their frequencies, which is left out, and can change the value by a third or more. The 4f levels of Sm, which scatter phonons and hold heat in a real crystal, are left out.", "A separate calculation of its harmonic spectrum, by frozen waves, found no imaginary mode at its own wavevectors.", "The remaining notes are on the crystal's structure and ground state.", "The crystal's relaxation began in space group I4/m with 10 atoms in the primitive cell, and didn't keep that symmetry."]}, "run_times": {"this_property": ["Drawing of randomly displaced supercells: 2 s on 4 vCPUs (AMD EPYC).", "Our DFT code, r²SCAN+U single point, 71 runs (spin-polarised): from 27 s (60 atoms, 6 k-points) to 9.5 min (100 atoms, 6 k-points) on 16 vCPUs, summing to 3.4 h.", "Our DFT code, r²SCAN+U single point, with its SCF unconverged (100 atoms, 4 k-points, spin-polarised): 11 min on 16 vCPUs (Intel Xeon).", "Our DFT code, r²SCAN+U single point, 2 runs (100 atoms, 4 k-points, spin-polarised): 21 to 25 min each on 32 vCPUs (Intel Xeon).", "Our DFT code, r²SCAN+U single point (100 atoms, 4 k-points, spin-polarised): 8.5 min on 16 vCPUs (Intel Xeon).", "Our DFT code, PBEsol+U single point, 4 runs (20 atoms, spin-polarised): from 27 s (24 k-points, light settings) to 97 s (36 k-points) on 4 vCPUs, summing to 3.6 min.", "Our DFT code, PBEsol+U single point, 2 runs (20 atoms, spin-polarised): 84 s (140 k-points) and 1.8 min (192 k-points) on 16 vCPUs (Intel Xeon).", "Our DFT code, PBEsol+U search for the lowest filling of the orbitals, 2 runs (20 atoms, 8 k-points, spin-polarised, light settings): 27 s to 2.5 min each on 4 vCPUs (Intel Xeon).", "Our DFT code, PBEsol+U relaxation (20 atoms, 64 k-points, spin-polarised, 27 steps): 16 min on 16 vCPUs (Intel Xeon).", "Our DFT code, PBEsol+U single point with band energies, 2 runs (20 atoms, 140 k-points, spin-polarised): 28 s (bands at 36 k-points) and 3.3 min (bands at 243 k-points) on 16 vCPUs.", "Our DFT code, PBEsol+U DFPT permittivity and Born charges with their ground state (20 atoms, 72 k-points, 144-point k-mesh for the field's response in a reduced basis, spin-polarised): 10 min on 16 vCPUs (Intel Xeon).", "phono3py and FourPhonon, phonon Boltzmann transport with three-phonon scattering and randomly sampled four-phonon processes, after a fit of force constants to given forces (10 atoms, 1,089 three-phonon q-points): 12 min on 16 vCPUs (Intel Xeon).", "Together these used 96 vCPU-hours."]}}